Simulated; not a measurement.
{"material": "Hf0.5Zr0.5O2 with N on 3.12% of the anion sites and compensating vacancies on 1.56% of the O sites, as a (001) film at +2% biaxial strain", "series": ["Hf0.5Zr0.5O2 with 2 N on anion sites and 1 anion vacancy, in a cell of 32 formula units, as a (001) film: the strain changes", "Fluorite oxides with 2 N on anion sites and 1 anion vacancy, in a cell of 32 formula units, as a (001) film at +2% strain: the host changes"], "method": "Plane-wave PAW DFT in our DFT code, with static nuclei, in a neutral periodic cell of 32 formula units, Hf16Zr16O61N2. Structures were searched with the learned potential PET-MAD, which also proposed the steps, and relaxed on r²SCAN+rVV10's forces at the k-point (¼, ¼, ¼). Values in r²SCAN, PBEsol and LDA are each relaxed again in that functional, on its own lattice, and HSE06's are single points on the r²SCAN+rVV10 structures. Energies, gaps and charges are taken on four k-points that include Γ, after a search for lower electronic states, which also tries spin in the main method, and in the others if the gap is narrow. A gap is between the last filled and the first empty level there, a defect's included. The smooth cutoff is centred at 570 eV, or 510 eV in HSE06. The film is a bulk cell with no surfaces, whose plane is held at this strain from the same composition's stress-free polar phase (positive is tensile). It can stretch and shear out of that plane. The polar phase's long axis is a, its polar and spacer layers alternate along b, and its polar axis is c. Space groups are those of the pure oxides. Each phase was tested for a plateau by relaxing its atoms further, towards 0.001 eV/Å, and then its cell if they moved, and any fall of over 0.5 meV per formula unit was kept. The cations are in one fixed quasi-random arrangement. Coordinations are Hoppe's effective ones, with their weighted bond lengths. PET-MAD tried each compensating vacancy or guest anion on each site in turn, separately in each stress-free phase. The search for the tetragonal phase leans against forms in which Hf and Zr lose their eighth bond, and of two searches for a sevenfold phase, one that keeps it whole is preferred to one that half collapses. Each rival phase is clamped to the same plane, in the lowest of the orientations that fit it best. The polar phase has the film's named orientation, and is listed again in its own lowest one, which is the fair match for its rivals. Lattices are in the first one's axes. The orientations that are tried follow the pure phase's shape and symmetry, so with dopants or vacancies an untried one can lie lower. The other methods keep the main one's orientations, which needn't be their lowest, as the functionals differ in how far they favour a denser one. A phase that wasn't found may last in an orientation that fits less well. Two cells' levels are lined up by the mean electrostatic potential at their O atoms. There is no vibrational, surface or interface energy.", "known_errors": ["The checks against measurements give mean differences, for r²SCAN+rVV10 unless another method is named. Our marks were set beforehand. A value's is in brackets, and changes between compositions or stresses have to be within 50% of their size, with 80% going the right way.", "The polar phase's lattice constants, against measured ones of HfO2 with Ce, Y or Zr and of ZrO2: 0.6% off on 16 values (mark 1%). This met our marks.", "The HSE06 gap, against a film of Hf0.5Zr0.5O2: 6% too high on 1 value (mark 10%). This met our marks.", "The tetragonal phase's energy over the monoclinic's at 0 K, against the heats of that change in hot HfO2 and ZrO2: 28% too high on 2 values (mark 30%); the change is 98% off. This missed our marks.", "Whether the dopants with which one lab found a high remanent polarisation (Y, La, Sr, Ba, Nd, Sm and Er) favour polar over monoclinic HfO2, at 6.25%, more than those with a low one (Al, Ga, In, Mg, Co and Ni): 42 of 42 pairs go the right way. This met our marks. The order within either group wasn't tested.", "Which way HfO2's phases move with more Y, Sr, Ba, Mg or Ce, against experiment: 5 of 6 go the right way. This met our marks. The wrong one is Mg's.", "Other dopants weren't checked, nor the effects of vacancies or strain.", "VASP's r²SCAN+rVV10 differs by 6% on 23 energies (of 36 meV per formula unit on average).", "In undoped crystals, on 33 energies (of 47 meV per formula unit on average), the differences from the RPA are 6% for r²SCAN+rVV10, 33% for r²SCAN, 13% for PBEsol, 35% for LDA and 50% for HSE06.", "A doped cell's stress-free phases are searched twice, the second time harder. So a lower form may remain.", "Another quasi-random arrangement of the dopants changed 84 energies between phases by 24% on average, and 28 meV per formula unit at most."], "energy_over_the_polar_phase_meV_per_formula_unit": {"monoclinic (P2₁/c)": {"r²SCAN+rVV10": -81.6, "r²SCAN": -97.9, "PBEsol": -95.6, "LDA": -86.0, "HSE06": -106.6, "methods_agree_on_the_sign": "yes"}, "antipolar orthorhombic (Pbca)": {"r²SCAN+rVV10": -24.4, "r²SCAN": -18.9, "PBEsol": -21.6, "LDA": -25.4, "HSE06": -14.4, "methods_agree_on_the_sign": "yes"}, "best-oriented polar": {"r²SCAN+rVV10": -15.9, "r²SCAN": -15.7, "PBEsol": -14.6, "LDA": -14.6, "HSE06": -14.6, "methods_agree_on_the_sign": "yes"}}, "lowest_of_these": {"r²SCAN+rVV10": "monoclinic", "r²SCAN": "monoclinic", "PBEsol": "monoclinic", "LDA": "monoclinic", "HSE06": "monoclinic"}, "changes": {"from": "Hf0.5Zr0.5O2 with N on 3.12% of the anion sites and compensating vacancies on 1.56% of the O sites, as a (001) film at 0% biaxial strain", "the monoclinic (P2₁/c) phase's energy over that of the polar phase in the film's named orientation, in meV per formula unit": {"r²SCAN+rVV10": -39.1, "r²SCAN": -41.2, "PBEsol": -38.5, "LDA": -39.3, "HSE06": -42.6, "methods_agree_on_the_sign": "yes"}, "the antipolar orthorhombic (Pbca) phase's energy over that of the polar phase in the film's named orientation, in meV per formula unit": {"r²SCAN+rVV10": -12.6, "r²SCAN": -10.1, "PBEsol": -12.0, "LDA": -14.0, "HSE06": -7.5, "methods_agree_on_the_sign": "yes"}, "the best-oriented polar phase's energy over that of the polar phase in the film's named orientation, in meV per formula unit": {"r²SCAN+rVV10": -15.9, "r²SCAN": -15.7, "PBEsol": -14.6, "LDA": -14.6, "HSE06": -14.6, "methods_agree_on_the_sign": "yes"}, "the polar phase's gap, in eV": {"r²SCAN+rVV10": -0.22, "r²SCAN": -0.2, "PBEsol": -0.19, "LDA": -0.22, "HSE06": -0.22, "methods_agree_on_the_sign": "yes"}, "the polar phase's last filled and first empty levels, in eV": {"HSE06": [0.16, -0.06]}}, "phases": {"polar orthorhombic (Pca2₁)": {"search": "PET-MAD relaxed 17 starts, of which 17 kept this phase, and r²SCAN+rVV10 refined 1.", "r²SCAN+rVV10": {"a_b_c_A": [5.352, 5.142, 5.023], "angles_deg": [90.0, 89.8, 90.0], "volume_per_cation_site_A3": 34.56, "by_element": {"Hf": {"coordination": 6.6, "bond_A": 2.146, "bader_charge_e": 2.72}, "Zr": {"coordination": 6.5, "bond_A": 2.156, "bader_charge_e": 2.67}, "O": {"coordination": 3.4, "bond_A": 2.151, "bader_charge_e": -1.36}, "N": {"coordination": 3.8, "bond_A": 2.143, "bader_charge_e": -1.7}}, "mean_anion_shifts_from_fluorite_A": {"tetragonal_along_a": 0.363, "polar_along_c": 0.254, "antipolar_along_c": 0.256}, "mean_stress_in_the_plane_GPa": 8.4, "rms_shift_from_the_pure_phase_A": 0.09}, "r²SCAN": {"a_b_c_A": [5.368, 5.154, 5.039], "angles_deg": [90.0, 89.8, 90.0]}, "PBEsol": {"a_b_c_A": [5.343, 5.137, 5.013], "angles_deg": [90.1, 89.8, 90.0]}, "LDA": {"a_b_c_A": [5.298, 5.099, 4.968], "angles_deg": [90.1, 89.8, 90.0]}, "gap_eV": {"r²SCAN+rVV10": 3.46, "r²SCAN": 3.53, "PBEsol": 3.11, "LDA": 3.06, "HSE06": 4.43}, "lowest_sites_found": [{"what": "N", "bonded_sites": ["Hf", "Zr", "Zr", "Zr"], "nearest_vacancy_A": 4.3}, {"what": "N", "bonded_sites": ["Hf", "Hf", "Hf", "Zr"], "nearest_vacancy_A": 2.6}, {"what": "anion vacancy", "bonded_sites": ["Hf", "Zr", "Zr"]}]}, "monoclinic (P2₁/c)": {"search": "PET-MAD relaxed 20 starts, of which 20 kept this phase, and r²SCAN+rVV10 refined 2.", "r²SCAN+rVV10": {"a_b_c_A": [5.352, 5.142, 5.141], "angles_deg": [89.8, 99.7, 90.0], "volume_per_cation_site_A3": 34.87, "by_element": {"Hf": {"coordination": 6.6, "bond_A": 2.124, "bader_charge_e": 2.71}, "Zr": {"coordination": 6.6, "bond_A": 2.141, "bader_charge_e": 2.67}, "O": {"coordination": 3.4, "bond_A": 2.134, "bader_charge_e": -1.35}, "N": {"coordination": 3.8, "bond_A": 2.133, "bader_charge_e": -1.74}}, "mean_stress_in_the_plane_GPa": -0.2}, "r²SCAN": {"a_b_c_A": [5.368, 5.154, 5.154], "angles_deg": [89.8, 99.7, 90.0]}, "PBEsol": {"a_b_c_A": [5.343, 5.137, 5.137], "angles_deg": [89.8, 99.9, 90.0]}, "LDA": {"a_b_c_A": [5.298, 5.099, 5.097], "angles_deg": [89.8, 100.0, 90.0]}, "gap_eV": {"r²SCAN+rVV10": 3.91, "r²SCAN": 3.95, "PBEsol": 3.5, "LDA": 3.48, "HSE06": 4.92}, "last_filled_and_first_empty_levels'_shifts_from_the_polar_phase_eV": {"HSE06": [-0.19, 0.3]}, "lowest_sites_found": [{"what": "N", "bonded_sites": ["Hf", "Hf", "Hf", "Zr"], "nearest_vacancy_A": 2.5}, {"what": "anion vacancy", "bonded_sites": ["Hf", "Hf", "Zr"]}, {"what": "N", "bonded_sites": ["Hf", "Hf", "Zr", "Zr"], "nearest_vacancy_A": 4.1}]}, "antipolar orthorhombic (Pbca)": {"search": "PET-MAD relaxed 18 starts, of which 18 kept this phase, and r²SCAN+rVV10 refined 1.", "r²SCAN+rVV10": {"a_b_c_A": [5.352, 5.142, 4.947], "angles_deg": [89.8, 89.7, 90.0], "volume_per_cation_site_A3": 34.04, "by_element": {"Hf": {"coordination": 6.7, "bond_A": 2.146, "bader_charge_e": 2.71}, "Zr": {"coordination": 6.7, "bond_A": 2.161, "bader_charge_e": 2.68}, "O": {"coordination": 3.4, "bond_A": 2.152, "bader_charge_e": -1.36}, "N": {"coordination": 3.8, "bond_A": 2.135, "bader_charge_e": -1.71}}, "mean_stress_in_the_plane_GPa": 6.8}, "r²SCAN": {"a_b_c_A": [5.368, 5.154, 4.962], "angles_deg": [89.8, 89.7, 90.0]}, "PBEsol": {"a_b_c_A": [5.343, 5.137, 4.941], "angles_deg": [89.8, 89.7, 90.0]}, "LDA": {"a_b_c_A": [5.298, 5.099, 4.901], "angles_deg": [89.8, 89.7, 90.0]}, "gap_eV": {"r²SCAN+rVV10": 3.64, "r²SCAN": 3.7, "PBEsol": 3.24, "LDA": 3.2, "HSE06": 4.62}, "last_filled_and_first_empty_levels'_shifts_from_the_polar_phase_eV": {"HSE06": [-0.1, 0.09]}, "lowest_sites_found": [{"what": "N", "bonded_sites": ["Hf", "Hf", "Zr", "Zr"], "nearest_vacancy_A": 4.2}, {"what": "N", "bonded_sites": ["Hf", "Hf", "Zr", "Zr"], "nearest_vacancy_A": 2.5}, {"what": "anion vacancy", "bonded_sites": ["Hf", "Hf", "Zr"]}]}, "tetragonal (P4₂/nmc)": {"search": "PET-MAD relaxed 1 start, of which 0 kept this phase, and r²SCAN+rVV10 refined 1.", "not_found": "In r²SCAN+rVV10 it distorted past our own limits for counting it as that phase. It ended 0.50 Å rms from the pure tetragonal phase, with 0 atoms over 0.7 Å from its sites, and 18% of the way to the antipolar phase. That end lies at +0.6 meV per formula unit from the polar phase."}, "best-oriented polar": {"search": "PET-MAD relaxed 18 starts, of which 18 kept this phase, and r²SCAN+rVV10 refined 2.", "r²SCAN+rVV10": {"a_b_c_A": [5.352, 5.142, 4.985], "angles_deg": [90.0, 89.7, 90.0], "volume_per_cation_site_A3": 34.3, "by_element": {"Hf": {"coordination": 6.6, "bond_A": 2.142, "bader_charge_e": 2.72}, "Zr": {"coordination": 6.5, "bond_A": 2.152, "bader_charge_e": 2.67}, "O": {"coordination": 3.4, "bond_A": 2.146, "bader_charge_e": -1.36}, "N": {"coordination": 3.8, "bond_A": 2.142, "bader_charge_e": -1.71}}, "mean_stress_in_the_plane_GPa": 5.9}, "r²SCAN": {"a_b_c_A": [5.368, 5.154, 4.999], "angles_deg": [90.0, 89.7, 90.0]}, "PBEsol": {"a_b_c_A": [5.343, 5.137, 4.977], "angles_deg": [90.1, 89.7, 90.0]}, "LDA": {"a_b_c_A": [5.298, 5.099, 4.935], "angles_deg": [90.1, 89.7, 90.0]}, "gap_eV": {"r²SCAN+rVV10": 3.67, "r²SCAN": 3.72, "PBEsol": 3.31, "LDA": 3.29, "HSE06": 4.64}, "last_filled_and_first_empty_levels'_shifts_from_the_polar_phase_eV": {"HSE06": [-0.17, 0.04]}}, "non-polar orthorhombic (Pbcn)": {"not_found": "It wasn't found without stress, so it wasn't tried as a film."}}, "r²SCAN+rVV10_structure_of_the_polar_phase": {"cell_A": [[10.705, 0.0, 0.0], [0.0, 10.285, 0.0], [0.035, -0.006, 10.045]], "fractional_positions": {"Hf": "0.0186 0.0088 0.0009; 0.0158 0.0081 0.4991; 0.9879 0.2453 0.7509; 0.0145 0.5086 0.4993; 0.9840 0.7419 0.2498; 0.2642 0.2445 0.5010; 0.2676 0.7435 0.4996; 0.4816 0.2466 0.2449; 0.4877 0.2339 0.7469; 0.5138 0.5060 0.0009; 0.5162 0.5048 0.5002; 0.4856 0.7428 0.2514; 0.7505 0.0170 0.7567; 0.7660 0.2458 0.0022; 0.7597 0.2368 0.5074; 0.7639 0.7424 0.9984", "Zr": "0.9834 0.2449 0.2538; 0.0149 0.5077 0.0004; 0.9834 0.7419 0.7497; 0.2339 0.0067 0.2481; 0.2347 0.0069 0.7469; 0.2676 0.2427 0.9958; 0.2352 0.5093 0.2508; 0.2353 0.5069 0.7479; 0.2659 0.7408 0.0006; 0.5172 0.0088 0.9993; 0.5116 0.0216 0.4837; 0.4719 0.7196 0.7639; 0.7374 0.0079 0.2490; 0.7338 0.5077 0.2516; 0.7337 0.5062 0.7505; 0.7627 0.7435 0.4984", "O": "0.1391 0.1399 0.1232; 0.1111 0.1413 0.3751; 0.1367 0.1431 0.6238; 0.1142 0.1415 0.8732; 0.0663 0.4087 0.1800; 0.1803 0.4089 0.4300; 0.0637 0.4096 0.6760; 0.1804 0.4053 0.9271; 0.1374 0.6413 0.1259; 0.1109 0.6434 0.3749; 0.1366 0.6451 0.6239; 0.1084 0.6416 0.8746; 0.0682 0.9055 0.1754; 0.1822 0.9089 0.4290; 0.0673 0.9074 0.6749; 0.1807 0.9074 0.9249; 0.3889 0.1098 0.1223; 0.3613 0.1143 0.3700; 0.3825 0.1067 0.6190; 0.3667 0.1064 0.8697; 0.3169 0.3435 0.1759; 0.4297 0.3441 0.4250; 0.3176 0.3375 0.6785; 0.4369 0.3368 0.9299; 0.3900 0.6090 0.1288; 0.3615 0.6122 0.3746; 0.3813 0.6016 0.6195; 0.3203 0.8428 0.1792; 0.4334 0.8434 0.4283; 0.3305 0.8450 0.6739; 0.4303 0.8464 0.9243; 0.6402 0.1415 0.1246; 0.6118 0.1499 0.3687; 0.6196 0.1460 0.8788; 0.5671 0.4091 0.1797; 0.6820 0.4067 0.4325; 0.5667 0.4038 0.6767; 0.6834 0.4092 0.9308; 0.6379 0.6438 0.1268; 0.6105 0.6390 0.3761; 0.6314 0.6437 0.6273; 0.6153 0.6385 0.8794; 0.5689 0.9079 0.1751; 0.6757 0.9058 0.4253; 0.6756 0.9024 0.9112; 0.8896 0.1090 0.1274; 0.8593 0.1084 0.3803; 0.8930 0.1101 0.6284; 0.8689 0.1133 0.8799; 0.8168 0.3434 0.1777; 0.9291 0.3433 0.4311; 0.8141 0.3367 0.6829; 0.9321 0.3443 0.9271; 0.8873 0.6116 0.1236; 0.8629 0.6100 0.3740; 0.8852 0.6086 0.6240; 0.8603 0.6117 0.8741; 0.8178 0.8437 0.1733; 0.9301 0.8454 0.4240; 0.8080 0.8460 0.6733; 0.9274 0.8486 0.9235", "N": "0.3637 0.6035 0.8765; 0.6310 0.1129 0.6267"}}, "run_times": ["one phase's search with PET-MAD, and its r²SCAN+rVV10 relaxations in our DFT code, 10 runs (95 atoms): 649 to 4,500 s each on 8 vCPUs (AMD EPYC, Intel Xeon).", "tighter r²SCAN+rVV10 relaxations of the phases in our DFT code, 5 runs (95 atoms): 57 to 102 s each on 8 vCPUs (AMD EPYC, AMD EPYC 9755).", "one phase's r²SCAN+rVV10 relaxations in our DFT code as a clamped film, with starts and steps from PET-MAD, 5 runs (95 atoms): 157 to 403 s each on 8 vCPUs (AMD EPYC, AMD EPYC 9755, Intel Xeon).", "r²SCAN+rVV10 single points in our DFT code, with a search for lower electronic states and Bader charges (95 atoms): 1,870 s on 8 vCPUs (AMD EPYC 9755).", "the phases, bands and saddle relaxed again in r²SCAN, in our DFT code, with steps from PET-MAD (95 atoms): 7,007 s on 8 vCPUs (AMD EPYC 9755).", "tighter r²SCAN relaxations of the phases in our DFT code (95 atoms): 269 s on 8 vCPUs (AMD EPYC 9755).", "r²SCAN single points in our DFT code, with a search for lower electronic states (95 atoms): 939 s on 8 vCPUs (AMD EPYC 9755).", "the phases, bands and saddle relaxed again in PBEsol, in our DFT code, with steps from PET-MAD (95 atoms): 6,394 s on 8 vCPUs (AMD EPYC 9755).", "tighter PBEsol relaxations of the phases in our DFT code (95 atoms): 165 s on 8 vCPUs (AMD EPYC 9755).", "PBEsol single points in our DFT code, with a search for lower electronic states (95 atoms): 260 s on 8 vCPUs (AMD EPYC 9755).", "the phases, bands and saddle relaxed again in LDA, in our DFT code, with steps from PET-MAD (95 atoms): 1,875 s on 8 vCPUs (AMD EPYC 9755).", "tighter LDA relaxations of the phases in our DFT code (95 atoms): 152 s on 8 vCPUs (AMD EPYC 9755).", "LDA single points in our DFT code, with a search for lower electronic states (95 atoms): 216 s on 8 vCPUs (AMD EPYC 9755).", "HSE06 single points in our DFT code, with a search for lower electronic states, 2 runs (95 atoms): 14 to 68 s each on one H100."]}